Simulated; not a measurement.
{"formula": "CdMn5Br12", "space_group": "C2/m", "property": "relaxed structure and formation energy", "method": {"name": "r²SCAN+U+rVV10 (U = 1.7 eV on Mn)", "program": "dft", "known_error": "On oxides and halides with a U in our tests, it missed measured formation enthalpies by 0.03 eV per atom and volumes by 2% on average. Its competing phases and elements may have used any of our builds. Put on one zero, their energies agreed within 0.13 meV per atom in nine of ten, but about one magnetic run in fifty ended in another state."}, "notes": ["A learned potential took the relaxation's first steps, and DFT finished it. No distortion of lower symmetry was looked for, except any that an order of spins or orbitals brings, so the crystal may be unstable against one.", "The hull is built from a list of measured and predicted phases of these elements, in the same method. Most of those were relaxed by a learned potential and then loosely by DFT, which in a few left the potential's cell as it was.", "The energies of the metals with a U, and of O₂, F₂ and Cl₂, each have a shift that is fitted to measured formation enthalpies.", "A label such as Mn1 counts that element's sites, in the structure's order.", "The formation energy is relative to hcp Cd, Mn's fitted energy and solid Br₂.", "Our list of phases has no other structure of this formula, so none was compared.", "In our tests on five chlorides and bromides, the gap in r²SCAN with a U was up to 1.5 eV too narrow.", "r²SCAN+U+rVV10 can choose the wrong magnetic order, or give one to a crystal that really has none."], "caution": "Some of these results are doubtful; see the notes after them.", "structure": {"cell": {"a": 6.724, "b": 11.646, "c": 12.723, "beta": 100.14}, "sites": [["Cd", "2a", 0, 0, 0], ["Mn", "2d", 0, 0.5, 0.5], ["Mn", "4g", 0, 0.3334, 0], ["Mn", "4h", 0, 0.1667, 0.5], ["Br", "4i", 0.2066, 0, 0.6205], ["Br", "4i", 0.3831, 0, 0.1232], ["Br", "8j", 0.2068, 0.3334, 0.6204], ["Br", "8j", 0.13, 0.171, 0.8768]], "relaxed_in": "r²SCAN+U+rVV10 (U = 1.7 eV on Mn)", "before_relaxation": {"source": "a guess, made by putting other elements into another crystal's structure, and relaxing or resizing it with learned potentials", "space_group": "C2/m", "cell": {"a": 6.712, "b": 11.634, "c": 13.972, "beta": 90.45}, "sites": [["Cd", "2a", 0, 0, 0], ["Mn", "2d", 0, 0.5, 0.5], ["Mn", "4g", 0, 0.3331, 0], ["Mn", "4h", 0, 0.1666, 0.5], ["Br", "4i", 0.168, 0, 0.6081], ["Br", "4i", 0.3456, 0, 0.1108], ["Br", "8j", 0.1686, 0.3336, 0.608], ["Br", "8j", 0.1701, 0.1716, 0.889]]}}, "values": {"formation_energy_eV_per_atom": -1.223, "energy_above_hull_meV_per_atom": 1, "band_gap_eV": 3.5, "density_g_per_cm3": 4.56, "volume_Å3_per_atom": 27.24, "magnetic_order": "ferrimagnetic", "kind_of_order_is_decided_in_this_method": false, "net_moment_μB_per_formula_unit": 5.0, "dimensions_of_bonding": 2, "is_polar": false, "nearest_neighbours_Å": {"Mn–Br": 2.7, "Cd–Br": 2.77}, "neighbours": {"Cd": "6 Br at 2.77 Å [CdBr₆ octahedron]", "Mn1, Mn2 and Mn3": "6 Br at 2.70 Å [MnBr₆ octahedron]", "Br1 and Br3": "3 Mn at 2.70 Å", "Br2 and Br4": "2 Mn at 2.70 Å and 1 Cd at 2.77 Å"}, "shortest_distances_of_other_pairs_Å": {"Mn–Mn": 3.88, "Cd–Mn": 3.88}, "lowest_mixture_of_other_formulas": [{"formula": "MnBr2", "space_group": "P-3m1", "share_of_atoms": 0.833, "formation_energy_eV_per_atom": -1.259, "structure_is_from": "the Materials Project"}, {"formula": "CdBr2", "space_group": "P6_3mc", "share_of_atoms": 0.167, "formation_energy_eV_per_atom": -1.048, "structure_is_from": "the Materials Project"}], "energy_above_that_mixture_meV_per_atom": 1}, "notes_on_the_results": {"notes": ["Through its 6 Br, Cd shares edges with 6 Mn. Through their 6 Br, Mn1 and Mn3 each share edges with 6 Mn. Through its 6 Br, Mn2 shares edges with 3 Cd and 3 Mn.", "The strongest bonds, judged by their lengths, form layers, and the shortest contact between those is Br–Br at 3.88 Å.", "The magnetic order is undecided, since the lowest states are too close to rank with confidence.", "Occupations of the d shells' natural orbitals, out of 1 for each spin, with U = 1.7 eV on Mn: Mn1, majority 1.00 × 5 and minority 0.10 × 2, 0.02 × 3; Mn2, majority 1.00 × 5 and minority 0.10 × 2, 0.02 × 3; Mn3, majority 1.00 × 5 and minority 0.10 × 2, 0.02 × 3.", "Whether the band gap is direct is left open, since the calculated cell is nearly 3 copies of a smaller one, whose bands it folds together."]}, "run_times": {"relaxation_and_ground_state": ["The learned potential PET-OMat, first guess at the structure, which DFT may not use (18 atoms): 10 s on 4 vCPUs (Intel Xeon).", "r²SCAN+U+rVV10 single point, 40 runs (spin-polarised): from 4 s (18 atoms, 24 k-points, light settings) to 45 s (36 atoms, 36 k-points, light settings) on 16 vCPUs, summing to 12 min.", "r²SCAN+U+rVV10 relaxation, 6 runs (spin-polarised): from 26 s (18 atoms, 16 k-points, 8 steps) to 41 s (18 atoms, 105 k-points, 2 steps) on 16 vCPUs, summing to 3.1 min.", "r²SCAN+U+rVV10 single point with band energies, 3 runs (18 atoms, 96 k-points, spin-polarised): from 32 s (bands at 15 k-points) to 54 s (bands at 67 k-points) on 16 vCPUs (Intel Xeon), summing to 2.1 min.", "Together these used 4.5 vCPU-hours."]}}